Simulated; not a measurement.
{"formula": "TlH2PO4", "space_group": "P2_1/c", "property": "refractive index and optical absorption", "method": {"name": "r²SCAN by independent particles, moved to HSE06's gap, without excitons, local fields, phonons or spin–orbit coupling", "program": "dft", "known_error": "In our tests on 54 crystals with direct gaps over 1.2 eV, it missed the refractive index measured below the gap by 3% on average, while Abbe numbers were about a quarter too high, and absorption near the edge was often only half the measured."}, "notes": ["If p, d or f levels of Tl form a band edge, spin–orbit coupling mixes them, which can brighten a weak or forbidden transition, though not one that parity forbids, and can shrink the spread between polarisations.", "The onsets share the error of HSE06's gap. In our tests on 56 compounds of Tl, Pb or Bi, HSE06 without spin–orbit coupling missed the measured gap by 0.5 eV on average, and was usually too wide.", "Coordinates of k are in the reciprocal axes of the conventional cell.", "The remaining notes are on the crystal's structure and ground state.", "The gap in r²SCAN is typically 20 to 30% too narrow, by our tests.", "With spin–orbit coupling a gap in r²SCAN is usually too narrow, so it needn't be nearer the real one than the gap without."], "caution": "Some of these results are doubtful; see the notes after them.", "structure": {"cell": {"a": 6.49, "b": 4.51, "c": 14.058, "beta": 92.95}, "sites": [["Tl", "4e", 0.231, 0.0166, 0.3712], ["H", "2a", 0, 0, 0], ["H", "2b", 0.5, 0, 0], ["H", "4e", 0.2634, 0.5264, 0.1827], ["P", "4e", 0.2642, 0.5155, 0.6207], ["O", "4e", 0.1182, 0.6589, 0.5438], ["O", "4e", 0.162, 0.2275, 0.1761], ["O", "4e", 0.3341, 0.7287, 0.192], ["O", "4e", 0.4599, 0.102, 0.0755]], "relaxed_in": "r²SCAN", "starting_structure": "a calculated one from the Materials Project"}, "values": {"refractive_index_at_long_wavelengths": 1.74, "electronic_permittivity": 3.01, "refractive_index_at_589_nm": 1.76, "birefringence_at_long_wavelengths": 0.006, "birefringence_at_589_nm": 0.007, "abbe_number": 41, "onset_of_direct_absorption_at_1_per_μm_eV": 5.61, "onset_above_band_gap_eV": 0.09, "onset_of_direct_absorption_at_10_per_μm_eV": 6.17, "direct_absorption_at_589_nm_per_μm": 0, "efficiency_of_an_ideal_solar_cell_0.5_μm_thick_by_direct_absorption_percent": 0.0}, "ground_state": {"method": "r²SCAN", "program": "dft", "energy_above_hull_meV_per_atom": 6, "magnetic_order": "none"}, "notes_on_the_results": {"notes": ["Every transition is moved up by 0.81 eV, which makes the least direct gap 5.56 eV, as in HSE06. The band gap in HSE06 is 5.52 eV, and without phonons nothing is absorbed between the two.", "The transition across r²SCAN's least direct gap, at a point near k = (0, 0.48, 0), is weak: its Kane energy 2|p|²/m is 0.39 eV, as a mean over polarisations. That is summed over the 2 transitions within about 0.03 eV of the lowest. The first transition at that point whose mean Kane energy is 1 eV or more lies 0.16 eV higher.", "Some polarisation reaches 1 per μm at 5.58 eV, and at 5.95 eV all of them do, a spread of 0.37 eV. The first polarisation lies along b and the last at 12° from a, 90° apart.", "Up to 13 eV, the mean ε₂, smoothed, has peaks of 4.2 at 8.3 eV and 2.6 at 11.5 eV.", "Spin–orbit coupling, which is left out, narrows the least direct gap by 0.24 eV, and may move the onsets by as much.", "The remaining notes are on the crystal's structure and ground state.", "The crystal lies 6 meV per atom above another structure of this formula, a measured one (COD 2103432) in space group P-1."]}, "run_times": {"this_property": ["HSE06 single point with band energies (32 atoms, 12 k-points, bands at 8 k-points): 33 s on 16 vCPUs (AMD EPYC).", "r²SCAN single point with independent-particle optics, 2 runs (32 atoms, 36 k-points): 39 s (1 k-point for the optics, 58 empty bands) and 21 min (91 empty bands) on 4 vCPUs (AMD EPYC).", "Together these used 94 vCPU-minutes."]}}